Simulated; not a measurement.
{"formula": "SrScNi10", "space_group": "Pmmm", "property": "electric field gradients and quadrupole couplings", "method": {"name": "r²SCAN", "program": "our DFT code", "known_error": "In our tests on 74 crystals, none a known magnet or with a U, 83 quadrupole couplings lay typically 10% from the measured ones, but small ones can be far off, and in four salts with nearly degenerate d orbitals Fe's Mössbauer splittings were mostly 1.6 to 3 times too large."}, "notes": ["The gradients are for atoms at rest. Vzz is the tensor's principal value of largest size. A coupling is the size of eQVzz/h, for the isotope's tabulated quadrupole moment Q (Stone, IAEA, INDC(NDS)-0833, 2021). A site's number counts its element's sites in the structure's order.", "The gradients are those of the magnetic state, whose order, uneven filling of the orbitals or slight distortion can give a site a gradient or an asymmetry that the structure's symmetry forbids. Where it makes a site's atoms differ, the largest is given. An NQR line leaves out the hyperfine field of that order, which would split it.", "The remaining notes are on the crystal's structure and ground state.", "r²SCAN can give a metal moments that are too large, or that the real one lacks, and can choose the wrong order."], "caution": "Some of these results are doubtful; see the notes after them.", "values": {"sites": {"Sr": {"Vzz_1e21_V_per_m2": 4.78, "asymmetry": 0.22, "isotope": "87Sr", "quadrupole_coupling_size_MHz": 35.2, "highest_NQR_line_MHz": 5.85}, "Sc": {"Vzz_1e21_V_per_m2": 3.84, "asymmetry": 0.17, "Vzz_axis": "along a", "isotope": "45Sc", "quadrupole_coupling_size_MHz": 20.4, "highest_NQR_line_MHz": 4.36}, "Ni1": {"Vzz_1e21_V_per_m2": 0.93, "asymmetry": 0.39, "isotope": "61Ni", "quadrupole_coupling_size_MHz": 3.63, "highest_NQR_line_MHz": 1.86}, "Ni2": {"Vzz_1e21_V_per_m2": 1.25, "asymmetry": 0.65, "isotope": "61Ni", "quadrupole_coupling_size_MHz": 4.91, "highest_NQR_line_MHz": 2.62}, "Ni3": {"Vzz_1e21_V_per_m2": 1.45, "asymmetry": 0.02, "isotope": "61Ni", "quadrupole_coupling_size_MHz": 5.66, "highest_NQR_line_MHz": 2.83}, "Ni4": {"Vzz_1e21_V_per_m2": -0.52, "asymmetry": 0.62, "isotope": "61Ni", "quadrupole_coupling_size_MHz": 2.04, "highest_NQR_line_MHz": 1.08}, "Ni5": {"Vzz_1e21_V_per_m2": 1.07, "asymmetry": 0.5, "isotope": "61Ni", "quadrupole_coupling_size_MHz": 4.17, "highest_NQR_line_MHz": 2.17}}}, "structure": {"cell": {"a": 3.913, "b": 4.843, "c": 8.435}, "sites": [["Sr", "1a", 0, 0, 0], ["Sc", "1g", 0, 0.5, 0.5], ["Ni", "1d", 0.5, 0, 0.5], ["Ni", "1f", 0.5, 0.5, 0], ["Ni", "2q", 0, 0, 0.3454], ["Ni", "2r", 0, 0.5, 0.1855], ["Ni", "4v", 0.5, 0.2562, 0.262]], "relaxed_in": "r²SCAN", "starting_structure": "a calculated one from the Alexandria database"}, "ground_state": {"method": "r²SCAN", "program": "our DFT code", "energy_above_hull_meV_per_atom": 32, "magnetic_order": "ferromagnetic"}, "notes_on_the_results": {"notes": ["The gradient at Ni1, Ni2, Ni3, Ni4 and Ni5 is less sure than the known error says. In our repeats of gradients over 0.3 × 10²¹ V/m² that passed our other checks, our DFT code's and VASP's sizes differed by over a quarter at 17 of 48 sites of Ni and 12 of 44 of Ir, against 4% of all others.", "At Sr, Ni1, Ni2, Ni3, Ni4 and Ni5, a coarser mesh of k-points may change the gradient by up to a quarter, or by 0.04 × 10²¹ V/m² where it is small."]}, "run_times": {"this_property": ["Our DFT code, r²SCAN single point with electric field gradients, 2 runs (12 atoms, spin-polarised): 50 s (550 k-points) and 97 s (1,120 k-points) on 16 vCPUs (AMD EPYC)."]}}